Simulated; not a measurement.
{"formula": "Li2Ag3PuO6", "space_group": "C2/m", "property": "magnetic ground state among collinear orders", "method": {"name": "r²SCAN+U (U = 1 eV on Pu)", "program": "dft", "known_error": "Our tests don't give its error for the magnetic order of a compound of Np or Pu, and it can choose the wrong order, or give one to a crystal that really has none."}, "notes": ["The moments are spins alone, and a site's is that within a sphere whose radius is about 0.4 of its atom's shortest bond.", "A label such as O1 counts that element's sites, in the structure's order.", "The values with spin–orbit coupling rest on a further run, with no atom moved and the spins started along c. All the others leave it out. A small change in an actinide's spin doesn't show that the coupling matters little.", "The moments on plutonium are the spins alone, without the orbital moment, which opposes the spin and is usually as large or larger. The real moments on plutonium, and their order, may be quite different, or they may vanish."], "caution": "Some of these results are doubtful; see the notes after them.", "values": {"magnetic_order": "ferromagnetic", "kind_of_order_is_decided_in_this_method": false, "net_moment_μB_per_formula_unit": 1.0, "magnetisation_T": 0.076, "site_moments_μB": {"Pu": 1.33, "O1": -0.09, "O2": -0.09}, "with_spin_orbit": {"sizes_of_spin_moments_μB": {"Pu": 1.2}, "net_spin_moment_μB_per_formula_unit": 0.97}, "without_it_on_the_same_k_points": {"sizes_of_spin_moments_μB": {"Pu": 1.33}, "net_spin_moment_μB_per_formula_unit": 1.0}, "list_of_orders": [{"order": "spins opposed in none of the Pu–Pu pairs at 5.33 Å, all at 6.51 Å and all at 7.19 Å", "energy_meV_per_magnetic_atom": -0.3}, {"order": "parallel spins", "energy_meV_per_magnetic_atom": 0}, {"order": "spins opposed in 2/3 of the Pu–Pu pairs at 5.33 Å, all at 6.51 Å and none at 7.19 Å", "energy_meV_per_magnetic_atom": 0.1}, {"order": "spins opposed in 2/3 of the Pu–Pu pairs at 5.33 Å, none at 6.51 Å and none at 7.19 Å", "energy_meV_per_magnetic_atom": 0.2}]}, "structure": {"cell": {"a": 5.343, "b": 9.223, "c": 6.507, "beta": 106.01}, "sites": [["Li", "4g", 0, 0.1668, 0], ["Ag", "2c", 0, 0, 0.5], ["Ag", "4h", 0, 0.3364, 0.5], ["Pu", "2b", 0, 0.5, 0], ["O", "4i", 0.1241, 0, 0.8288], ["O", "8j", 0.1013, 0.3398, 0.8288]], "relaxed_in": "r²SCAN+U (U = 1 eV on Pu)", "starting_structure": "a calculated one from the Alexandria database"}, "ground_state": {"method": "r²SCAN+U", "program": "dft", "energy_above_hull_meV_per_atom": 34}, "notes_on_the_results": {"notes": ["By their coarse meshes of k-points, the list's energies can be several meV off.", "The lowest orders that were compared lie within 1 meV per magnetic atom of each other, so in this method the crystal would order only below about 10 K, if at all, unless other pairs of spins couple more strongly.", "The magnetic order is undecided, since the lowest states are too close to rank with confidence. One of them has opposed spins and no net moment, and the values are for another.", "No state is clearly lower than this one, of those found from seven collinear starts. The list's distances and energies, per Pu, are from rougher runs with fewer k-points, on the structure relaxed from parallel spins. With the full k-points, and relaxed only where that promised a gain, the best other state lies 0.3 meV per Pu lower. That is so slight that parallel spins are shown by convention. The gap depends on the order: in r²SCAN+U and on the same k-points, another state, with opposed spins and no net moment, has a gap that is 0.14 eV wider. The list leaves out further states, from +0.4 up.", "The electrons with a U may settle in several states, and this is the lowest that a search found in this cell."]}}